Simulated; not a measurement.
{"formula": "CeIr2", "space_group": "Fd-3m", "property": "surface energy and work function", "of": {"face": "(1 1 1)", "termination": "half a plane of Ir, with Ce at 0.55 Å beneath it as cut"}, "method": {"name": "r²SCAN on a slab", "program": "dft", "known_error": "In our r²SCAN tests on four faces of Fe and Ni, work functions were 0.25 to 1.0 eV too low, and Fe's mean surface energy matched measurement; other magnets' are untested."}, "notes": ["The slab was started in the crystal's magnetic order, and no other was tried at the face.", "Its f electrons can settle in other orbitals than the crystal's, which isn't checked directly. In our tests that moved a metal's surface energy by about 0.1 J/m², and made an oxide's far too high.", "The surface stress is rough: in our test on one face of a metal, it went from 0.8 to 1.9 N/m with the mesh and the thickness.", "The moments are sizes, for each element's outermost atoms, however deep those lie. Each is within a sphere whose radius is about 0.4 of its atom's shortest bond, so a change in that bond at the face changes the value by that alone.", "The cut leaves half of one plane on each side, and a face that ends in a whole plane can have very different values.", "The cut breaks 36.1 Ce–Ir (3.14 Å), 12.0 Ce–Ce (3.28 Å) and 12.0 Ir–Ir (2.68 Å) bonds per nm², for the two new faces together.", "The slab is bare and stoichiometric. A learned potential (PET-OMat) chose its cut and starting positions, from which r²SCAN relaxed it. A reconstruction may have been missed, and no other thickness was tried.", "The values leave out spin–orbit coupling.", "The remaining notes are on the crystal's structure and ground state.", "r²SCAN leaves the 4f electron of trivalent Ce at the Fermi level, which can make an insulator a metal. A partly filled 4f shell has several states in r²SCAN, and a calculation can end in one that is up to 0.1 eV per atom above the lowest."], "caution": "Some of these results are doubtful; see the notes after them.", "structure": {"origin_choice": 2, "cell": {"a": 7.584}, "sites": [["Ce", "8a", 0.125, 0.125, 0.125], ["Ir", "16d", 0.5, 0.5, 0.5]], "relaxed_in": "r²SCAN", "starting_structure": "a calculated one from the Materials Project", "slab": {"atoms": 36, "thickness_A": 13.1, "surface_cell": {"a": 5.36, "b": 9.29, "gamma": 90.0}}}, "values": {"surface_energy_J_per_m2": 1.83, "work_function_eV": 3.05, "tensile_surface_stress_averaged_over_directions_N_per_m": 2.4, "outer_atoms_move_out_from_slab_middle_A": {"Ir": -0.12}, "moment_within_spheres_of_topmost_atoms_μB": {"Ce": 0.94}, "their_moment_within_spheres_in_the_crystal_μB": {"Ce": 0.36}}, "ground_state": {"method": "r²SCAN", "program": "dft", "energy_above_hull_meV_per_atom": 0, "magnetic_order": "ferromagnetic", "kind_of_order_is_decided_in_this_method": false}, "notes_on_the_results": {"notes": ["Those differ slightly, which adds to the error of any difference between the runs, and can by itself fail a check.", "Another cut of this face, which the learned potential puts about as low or lower, wasn't calculated to the end or failed a check.", "The remaining notes are on the crystal's structure and ground state.", "The magnetic order is undecided, since the lowest states are too close to rank with confidence. DFT often gives a metal weak moments that the real one lacks, so this one's may not be real."]}, "run_times": {"this_property": ["The learned potential PET-OMat, first guess at the structure, which DFT may not use (6 atoms): 12 s on 4 vCPUs (AMD EPYC).", "The learned potential PET-OMat, screening and relaxations of candidate slabs, 3 runs (at most 96 atoms): from 38 s (1 face) to 3.7 min (7 faces) on 16 vCPUs, summing to 5.1 min.", "r²SCAN relaxation in a fixed cell, 2 runs (18 atoms, 49 k-points, spin-polarised, cell with vacuum): 3.5 min (5 steps) and 15 min (4 steps) on 16 vCPUs.", "r²SCAN relaxation in a fixed cell (36 atoms, 28 k-points, spin-polarised, cell with vacuum, 8 steps): 3.9 h on 32 vCPUs (Intel Xeon).", "r²SCAN single point, with its SCF unconverged, 3 runs (spin-polarised, cell with vacuum): from 10 min (18 atoms, 121 k-points) to 66 min (36 atoms, 66 k-points) on 16 vCPUs (Intel Xeon), summing to 1.9 h.", "r²SCAN single point (18 atoms, 121 k-points, spin-polarised, cell with vacuum): 12 min on 16 vCPUs (AMD EPYC).", "r²SCAN single point, 2 runs (spin-polarised, cell with vacuum): 34 min (18 atoms, 121 k-points) and 2.1 h (36 atoms, 66 k-points) on 32 vCPUs (Intel Xeon).", "r²SCAN single point, 8 runs (spin-polarised): from 1.8 min (6 atoms, 1,815 k-points) to 7.1 min (12 atoms, 1,152 k-points) on 4 vCPUs, summing to 33 min.", "r²SCAN single point, 6 runs (spin-polarised): from 95 s (12 atoms, 990 k-points) to 5.0 min (24 atoms, 88 k-points, cell with vacuum) on 16 vCPUs, summing to 19 min.", "r²SCAN relaxation in a fixed cell, with its SCF unconverged (36 atoms, 28 k-points, spin-polarised, cell with vacuum): 28 min on 16 vCPUs (Intel Xeon).", "r²SCAN relaxation in a fixed cell (36 atoms, 25 k-points, spin-polarised, cell with vacuum, 7 steps): 11 s on one H100 GPU.", "r²SCAN relaxation in a fixed cell, 3 runs (24 atoms, 35 k-points, spin-polarised, cell with vacuum): from 54 s (5 steps) to 4.3 min (8 steps) on 16 vCPUs, summing to 6.6 min.", "Together these used 266 vCPU-hours and 11 s of an H100.", "These runs were for 7 cuts of its faces together."]}}